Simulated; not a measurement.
{"formula": "TaCo2Ni", "space_group": "I-4m2", "property": "relaxed structure and formation energy", "method": {"name": "r²SCAN", "program": "dft", "known_error": "On magnetic metals in our tests, it missed measured formation enthalpies by 0.08 eV per atom and volumes by 2% on average. Its competing phases and elements may have used any of our builds. Put on one zero, their energies agreed within 0.13 meV per atom in nine of ten, but about one magnetic run in fifty ended in another state."}, "notes": ["A learned potential took the relaxation's first steps, and DFT finished it. No distortion of lower symmetry was looked for, except any that an order of spins or orbitals brings, so the crystal may be unstable against one.", "The values with spin–orbit coupling rest on a further run, with no atom moved and the spins started along c. All the others leave it out.", "The hull is built from a list of measured and predicted phases of these elements, in the same method. Most of those were relaxed by a learned potential and then loosely by DFT, which in a few left the potential's cell as it was.", "In our tests the cohesive energies of 22 transition metals missed by 0.4 eV per atom on average, and a compound carries its elements' errors in proportion.", "The states at the Fermi level are averaged over about 0.1 eV.", "A label such as Co1 counts that element's sites, in the structure's order.", "The formation energy is relative to bcc Ta, ferromagnetic fcc Co (lower in r²SCAN than its usual form) and ferromagnetic fcc Ni.", "r²SCAN puts the magnetic metals Cr, Fe and Co too low in energy beside many of their compounds, so one that has been made can seem unstable, most of all where that element is among its competing phases. In our tests, the formation energies of CoSb, Co₂P, Zr₂Co, HfCo₂, FeGe, FeSi and Cr₃Si lay about 0.1 to 0.2 eV per atom above measured ones, but those of Pt's alloys with Cr or Fe (CrPt₃, FePt, FePt₃ and Fe₃Pt) lay about as far below.", "r²SCAN can give a metal moments that are too large, or that the real one lacks, and can choose the wrong order."], "values": {"formation_energy_eV_per_atom": -0.155, "energy_above_hull_meV_per_atom": 39, "cohesive_energy_eV_per_atom": 5.67, "band_gap_eV": 0.0, "states_at_fermi_level_per_eV_per_atom": 0.51, "unenhanced_sommerfeld_coefficient_mJ_per_K2_per_mol_of_atoms": 1.19, "density_g_per_cm3": 12.23, "volume_Å3_per_atom": 12.13, "magnetic_order": "ferromagnetic", "kind_of_order_is_decided_in_this_method": true, "net_moment_μB_per_formula_unit": 2.07, "formation_energy_with_spin_orbit_eV_per_atom": -0.16, "band_gap_with_spin_orbit_eV": 0.0, "states_at_fermi_level_with_spin_orbit_per_eV_per_atom": 0.51, "dimensions_of_bonding": 3, "is_polar": false, "nearest_neighbours_Å": {"Co–Ni": 2.58, "Ta–Co": 2.58}, "neighbours": {"Ta": "8 Co at 2.58 Å and 4 Ni at 2.58 Å [cuboctahedron]", "Co1": "4 Ta at 2.58 Å, 4 Co at 2.58 Å and 4 Ni at 2.58 Å [cuboctahedron]", "Co2": "4 Ni at 2.58 Å, 4 Ta at 2.58 Å and 4 Co at 2.58 Å [cuboctahedron]", "Ni": "8 Co at 2.58 Å and 4 Ta at 2.58 Å [cuboctahedron]"}, "shortest_distances_of_other_pairs_Å": {"Ta–Ta": 3.64, "Ni–Ni": 3.64}, "lowest_mixture_of_other_formulas": [{"formula": "TaCo", "space_group": "Pm-3m", "share_of_atoms": 0.333, "formation_energy_eV_per_atom": -0.207, "structure_is_from": "the Materials Project"}, {"formula": "TaNi3", "space_group": "I4/mmm", "share_of_atoms": 0.333, "formation_energy_eV_per_atom": -0.341, "structure_is_from": "the Materials Project"}, {"formula": "Co", "share_of_atoms": 0.333}], "energy_above_that_mixture_meV_per_atom": 28}, "structure": {"cell": {"a": 3.642, "c": 7.318}, "sites": [["Ta", "2a", 0, 0, 0], ["Co", "2b", 0, 0, 0.5], ["Co", "2c", 0, 0.5, 0.25], ["Ni", "2d", 0, 0.5, 0.75]], "relaxed_in": "r²SCAN", "before_relaxation": {"source": "a calculated one from the Alexandria database", "space_group": "I-4m2", "cell": {"a": 3.639, "c": 7.437}, "sites": [["Ta", "2a", 0, 0, 0], ["Co", "2b", 0, 0, 0.5], ["Co", "2c", 0, 0.5, 0.25], ["Ni", "2d", 0, 0.5, 0.75]]}}, "notes_on_the_results": {"notes": ["The crystal lies 39 meV per atom above another structure of this formula, one from our own calculations in space group Cmcm. That structure has a formation energy of −0.194 eV per atom and 11.9 Å³ per atom, and is listed with 8 atoms in its primitive cell. On its own mesh of k-points, that structure's gap is zero in r²SCAN."]}, "run_times": {"relaxation_and_ground_state": ["The learned potential PET-OMat, first guess at the structure, which DFT may not use (4 atoms): 12 s on 4 vCPUs (AMD EPYC).", "r²SCAN single point, 7 runs: from 4 s (4 atoms, 200 k-points, spin-polarised) to 49 s (16 atoms, 256 k-points, spin-polarised, light settings) on 4 vCPUs, summing to 1.8 min.", "r²SCAN single point, 8 runs (spin-polarised): from 10 s to 45 s (both of those: 16 atoms, 256 k-points, light settings) on 16 vCPUs, summing to 3.8 min.", "r²SCAN relaxation (4 atoms, 800 k-points, spin-polarised, 7 steps): 27 s on 4 vCPUs (Intel Xeon).", "r²SCAN relaxation, 5 runs (spin-polarised): from 24 s (8 atoms, 384 k-points, 9 steps) to 75 s (8 atoms, 450 k-points, 8 steps) on 16 vCPUs (Intel Xeon), summing to 3.5 min.", "r²SCAN single point (4 atoms, 972 k-points, spin-polarised, light settings): 54 s on 4 vCPUs (AMD EPYC).", "r²SCAN single point with band energies (4 atoms, 4,500 k-points, bands at 392 k-points, spin-polarised): 9 s on 16 vCPUs (AMD EPYC).", "r²SCAN single point with density of states (4 atoms, 3,456 k-points, spin-polarised): 13 s on 16 vCPUs (AMD EPYC).", "r²SCAN+SOC single point with density of states (4 atoms, 3,456 k-points): 50 s on 16 vCPUs (Intel Xeon).", "Together these used 2.5 vCPU-hours."]}}